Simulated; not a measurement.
{"formula": "Ca3YIn2", "space_group": "Pmc2_1", "property": "orbital make-up of the electronic states", "method": {"name": "r²SCAN, with Löwdin's projections of the states", "program": "our DFT code", "known_error": "In our tests on 61 crystals, our DFT code and VASP agreed within 0.05 eV on a centre and 1 point on a share nine times in ten, but another choice of orbitals often changes a share by 10 to 60% of itself, and typically moves a centre by 0.1 eV, or by 0.3 for an early metal's d and 0.7 for a metal's p."}, "notes": ["Our DFT code projects the states on free atoms' orbitals, made orthogonal by Löwdin's method, and our own script averages over energy, so counts and shares are approximate.", "A shell's centre is the mean energy of the middle 80% of its filled states, over all its element's atoms, and its marks are the means around their 10% and 90% points. Its count includes its share of the bonds, so a formally empty shell has one too.", "Energies are from the Fermi level, and states are counted down to −17 eV. A shell may have gaps between its marks, so its centre is a mean and needn't be a level. Weight in a distant band can pull a mark far out, and the centre too.", "Densities of states are of both spins, and are converged to about 5%, except beside narrow peaks and in dips. Those at the Fermi level are averaged over about 0.1 eV, so beside a steep edge they take in its tail.", "The rest of the states lies in shells that aren't named, such as most elements' outer s, or in no orbital, as between the atoms. Most metals' empty p shells aren't projected on, so their neighbours' counts and shares take in part of that weight.", "The empty d shell of Ca is projected on for the shares, and not for the counts.", "The d shells of Ca and Y are wide enough to take in part of the neighbours' states, so their weight in the filled states and at the Fermi level can be too high.", "These states are calculated without spin–orbit coupling, which would split In 5p."], "structure": {"cell": {"a": 5.274, "b": 9.789, "c": 7.181}, "sites": [["Ca", "2a", 0, 0.052, 0], ["Ca", "2a", 0, 0.3148, 0.3566], ["Ca", "2b", 0.5, 0.1802, 0.7082], ["Y", "2b", 0.5, 0.4522, 0.0608], ["In", "2a", 0, 0.367, 0.8085], ["In", "2b", 0.5, 0.1498, 0.2495]], "relaxed_in": "r²SCAN", "starting_structure": "a calculated one from the Alexandria database"}, "values": {"filled_shells": {"Y 4d": {"electrons_per_atom": 1.9, "centre_eV": -1.16, "lower_mark_eV": -4.2, "upper_mark_eV": -0.2}, "In 5s": {"electrons_per_atom": 1.5, "centre_eV": -5.27, "lower_mark_eV": -6.0, "upper_mark_eV": -3.2}, "In 5p": {"electrons_per_atom": 3.3, "centre_eV": -1.14, "lower_mark_eV": -2.4, "upper_mark_eV": -0.2}}, "states_at_the_fermi_level_per_eV_per_atom": 0.75, "mean_states_per_eV_per_atom_in_ranges_from_the_fermi_level": {"−1.5 to 0 eV": 0.81, "−0.3 to 0 eV": 0.76, "0 to 0.3 eV": 0.53, "0 to 1.5 eV": 0.67}, "shares_at_the_fermi_level_percent": {"In 5p": 37, "Ca 3d": 33, "Y 4d": 23, "In 5s": 1, "the rest": 6}, "states_at_the_fermi_level_per_eV_per_atom_of_its_element": {"Ca 3d": 0.49, "Y 4d": 1.03, "In 5s": 0.014, "In 5p": 0.84}}, "ground_state": {"method": "r²SCAN", "program": "our DFT code", "energy_above_hull_meV_per_atom": 23, "magnetic_order": "none"}, "notes_on_the_results": {"notes": ["Within 1.5 eV of the Fermi level the density of states, per eV and atom and averaged over about 0.1 eV, is highest (1.14) at −0.40 eV. It stays above half of that from −1.28 to +0.13 eV. Within 1.5 eV of the Fermi level it is lowest (0.20) at +0.35 eV."]}, "run_times": {"this_property": ["Our DFT code, r²SCAN single point with density of states, 2 runs (12 atoms, 140 k-points, 819-point k-mesh for the density of states): 64 to 74 s each on 16 vCPUs (AMD EPYC).", "Of these, the runs added for the analysis of the shells (methods run: r²SCAN) used 20 vCPU-minutes.", "Of these, the runs added for the analysis of the Fermi level (methods run: r²SCAN) used 17 vCPU-minutes.", "A calculation may also rest on runs that weren't added for it."]}}